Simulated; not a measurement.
{"title": "On fluorinated bixbyite In₂O₃(111), with 3.4 F per nm², one In atom takes 2 Me₂amd in exchange for the surface's halide", "sort": "ligand exchange", "process": "A model of a step in thermal atomic layer etching. Materials and reagents are varied systematically, so this pair needn't be a known or workable etch.", "surface": "fluorinated bixbyite In₂O₃(111), with 3.4 F per nm². The reacting atom is one of the top In atoms, chosen for its bonds to F. It starts with 3 O and 3 F as neighbours, of which no F is terminal.", "notation": "Each energy is that of its equation's right side less the left, so it's negative where energy is released. What isn't in square brackets is a gas. Me₂amd is N,N'-dimethylacetamidinate.", "series": [{"series": "On fluorides and fluorinated surfaces, a metal atom takes 2 Me₂amd in exchange for the surface's halide", "what_changes": "the surface", "here": "fluorinated bixbyite In₂O₃(111), with 3.4 F per nm²"}, {"series": "On fluorinated bixbyite In₂O₃(111), with 3.4 F per nm², one In atom takes 2 of an anionic ligand in exchange for the surface's halide", "what_changes": "the ligand", "here": "Me₂amd"}, {"series": "On fluorinated bixbyite In₂O₃(111), with 3.4 F per nm², one In atom takes one Me₂amd after another", "what_changes": "their number", "here": 2}], "method": {"slab": "The slab was cut from the bulk crystal, with 3 trilayers, of which the lowest is held. Some of the top layer's O were each exchanged for two F, at places that were sought with the learned potential PET-MAD and ranked in r²SCAN+rVV10. Its back has the same ending, which is held too. For this record DFT relaxed all but the 43 held atoms of the slab's 126 (In₄₈O₆₆F₁₂), in a periodic cell of 14.32 by 14.32 Å at 120° (1.78 nm²) that is 27.5 Å high.", "dft": "Plane-wave PAW DFT in our DFT code, with a cutoff of 570 eV (around which the plane waves fade out), a 2×2 mesh of k-points shifted from Γ by 0.5 and 0.5 of a step, Gaussian smearing of 0.02 eV and a dipole correction. Each gas is one molecule in a box, at the same cutoff. Structures were converged on r²SCAN+rVV10's own forces, to 0.03 eV/Å unless a doubt says otherwise, by our optimiser, in which a learned potential only chooses the next point. Each energy is then a single point with a search for lower electronic states, magnetic ones included. The values in HSE06-D3(BJ), rev-vdW-DF2, RPBE and ωB97M-V are such single points on r²SCAN+rVV10's structures, and not those methods' own minima or saddles. RPBE has no dispersion term, so can put a state that dispersion binds, as it does a large adsorbed molecule, far too high.", "search": "Each changed surface was searched with the potential PET-MAD-S 1.6, learned from r²SCAN without spin, with D3(BJ) added, in 144 to 576 relaxations from random starts, short hot dynamics, ligands placed anew and hops of anions. Only forms in which every ligand is whole and bonded to the reacting atom, and no other metal atom has moved by over 1.6 Å, were counted. Those counts include a deeper search, from new starts and with more moves of anions, for the surface with 2 Me₂amd on its In atom and 2 F fewer and the surface without its In atom and 3 F. The vacancy was also searched without the limit on moves, which gained 0.1 eV at most. Molecules' shapes and spins were searched with the learned potential OrbMol-v2. DFT relaxed the lowest one or few of each, and its own lowest is given. A lower form may exist."}, "known_errors": ["This sort missed our check against the temperatures at which chlorosilanes and TiCl₄ begin to etch fluoride powders, which tests only an order. Over 17 cases, the energy of an atom's whole removal from one flat face in r²SCAN+rVV10 put 28 of 38 like pairs (74%) in the measured order, where the mark was 75% and chance gives 50%. Those cases rest on seven slabs, and no other ligand or sort of surface was tested.", "A search with twice the effort and another seed led DFT to a form of one of the changed surfaces over 0.1 eV lower in 11 of 46 repeated cases (by up to 1.33 eV). Those repeats were made without any deeper search. On halides, slabs with 1.5 to 2.1 times the atoms changed 12 cases' energies by 0.076 eV on average (2.1% of their mean size), and by at most 0.22. VASP, on the same structures and where it found the same total moments, changed 26 cases' energies by 0.035 eV on average (1.3% of their mean size), and by at most 0.18. A finer k-mesh changed 24 cases' energies by 0.007 eV on average (0.2% of their mean size), and by at most 0.08.", "With two or more ligands on the atom, one search alone can miss a far lower form. ", "Molecules and crystals passed our check of the changes between like cases, against measured or tabulated enthalpies, which include the vibrations that these energies lack. r²SCAN+rVV10's mean errors, with their shares of the enthalpies' mean size, were 0.17 eV (5%) for 19 sublimations of halides, 0.10 eV (9%) for 13 gaseous dimers and adducts, 0.31 eV (33%) for 9 gas reactions that each exchange two to four F for Cl (half of it from InF₃ alone) and 0.33 eV (35%) for 4 reactions that form gaseous acetylacetonates. In the first two groups its values mostly lie above the enthalpies. On r²SCAN+rVV10's structures the four shares were 4, 8, 50 and 52% in HSE06-D3(BJ); 11, 10, 39 and 46% in rev-vdW-DF2; 43, 42, 41 and 53% in RPBE; 4, 5, 35 and 24% in ωB97M-V.", "Energies are electronic ones, extrapolated to no smearing, with no zero-point, thermal or entropy terms and no spin–orbit coupling. They hold for this slab and coverage, and the slab's size wasn't varied for this case.", "These are differences between minima. No barrier was calculated, nor any decomposition of the ligands, and each gas is the one written molecule, though some would condense or form larger ones."], "values": [{"quantity": "energy to take up the last ligand from its acid", "definition": "[the surface with 1 Me₂amd on its In atom and 1 F fewer] + H(Me₂amd) → [the surface with 2 Me₂amd on its In atom and 2 F fewer] + HF", "eV": {"r²SCAN+rVV10": 0.57, "HSE06-D3(BJ)": 0.28, "rev-vdW-DF2": 0.66, "RPBE": 1.99, "ωB97M-V": 0.42}, "agreement": "The 4 methods with dispersion agree on the sign, and span 0.38 eV, or 67% of r²SCAN+rVV10's value. RPBE, without dispersion, has the same sign as r²SCAN+rVV10."}, {"quantity": "energy for the atom to leave with its ligands", "definition": "[the surface with 2 Me₂amd on its In atom and 2 F fewer] → [the surface without its In atom and 3 F] + InF(Me₂amd)₂", "eV": {"r²SCAN+rVV10": 5.14, "HSE06-D3(BJ)": 4.99, "rev-vdW-DF2": 3.96, "RPBE": 0.31, "ωB97M-V": 5.42}, "agreement": "The 4 methods with dispersion agree on the sign, and span 1.46 eV, or 28% of r²SCAN+rVV10's value. RPBE, without dispersion, has the same sign as r²SCAN+rVV10."}, {"quantity": "energy for the atom to leave as its plain halide", "definition": "[the starting surface] → [the surface without its In atom and 3 F] + InF₃", "eV": {"r²SCAN+rVV10": 6.65, "HSE06-D3(BJ)": 6.17, "rev-vdW-DF2": 5.54, "RPBE": 3.88, "ωB97M-V": 6.68}, "agreement": "The 4 methods with dispersion agree on the sign, and span 1.14 eV, or 17% of r²SCAN+rVV10's value. RPBE, without dispersion, has the same sign as r²SCAN+rVV10."}, {"quantity": "energy of the whole removal from this site", "definition": "[the starting surface] + 2 H(Me₂amd) → [the surface without its In atom and 3 F] + InF(Me₂amd)₂ + 2 HF", "eV": {"r²SCAN+rVV10": 5.81, "HSE06-D3(BJ)": 5.25, "rev-vdW-DF2": 4.8, "RPBE": 3.55, "ωB97M-V": 5.85}, "agreement": "The 4 methods with dispersion agree on the sign, and span 1.05 eV, or 18% of r²SCAN+rVV10's value. RPBE, without dispersion, has the same sign as r²SCAN+rVV10."}], "notes": ["In the search for the surface with 1 Me₂amd on its In atom and 1 F fewer, the learned potential met a form 0.47 eV below its own lowest, in which a ligand was no longer bonded to the reacting atom, and which DFT didn't calculate. That form was passed over, so the state may be metastable.", "In the search for the surface with 2 Me₂amd on its In atom and 2 F fewer, the learned potential met a form 1.17 eV below its own lowest, in which a ligand was no longer bonded to the reacting atom, and which DFT didn't calculate. That form was passed over, so the state may be metastable.", "With 2 Me₂amd, 1 of the surface's own F has gone to a new site, and that state's energy includes this, on which the methods can differ much."], "states": {"about": "All of these are r²SCAN+rVV10's, unless a key names another method. An atom's number is its place in the cell, and a bonded neighbour is any atom within about 1.3 times the sum of the covalent radii. A slab's gap and edges are those of the whole thin slab at its k-points, surface states and underside included, so they aren't the material's own. Those points omit Γ, so they can overstate even the slab's gap, and serve only to compare states. Where a molecule has no bound empty level, its LUMO is a state of its box. The dipole is the whole cell's, and is positive where its positive end is on top. Numbers differ from state to state. Positions are those of the reacting atom, its ligands and their bonded neighbours, or of the atoms around a vacancy, with the vacuum along +z.", "each": [{"state": "the starting surface", "formula": "In₄₈O₆₆F₁₂", "bonded_neighbours_Å": {"In102": "O85 2.11, O86 2.11, O84 2.11, F122 2.22, F123 2.22, F121 2.22"}, "bonds_that_tie_it_to_the_surface_Å": {"In102": [2.11, 2.11, 2.11, 2.22, 2.22, 2.22]}, "bader_charges_e": {"In102": 2.03}, "gap_eV": {"r²SCAN+rVV10": 1.99, "HSE06-D3(BJ)": 2.96}, "band_edges_from_the_vacuum_eV": {"r²SCAN+rVV10": {"highest_filled": -7.25, "lowest_empty": -5.26}, "HSE06-D3(BJ)": {"highest_filled": -7.94, "lowest_empty": -4.98}}, "dipole_e_Å": 0.04, "positions_Å": "O84 15.99 0.97 12.30; O85 14.33 -1.93 12.30; O86 12.65 0.96 12.30; In102 14.32 0.00 13.16; F121 14.38 1.89 14.32; F122 12.66 -0.89 14.32; F123 15.92 -0.99 14.32"}, {"state": "the surface with 1 Me₂amd on its In atom and 1 F fewer", "formula": "In₄₈C₄H₉N₂O₆₆F₁₁", "other_starts_relaxed_by_dft_lie_higher_by_eV": [0.0, 0.18, 0.23], "bonded_neighbours_Å": {"In102": "O85 2.09, O84 2.11, O86 2.12, N130 2.17, F122 2.40, F121 2.42"}, "bonds_that_tie_it_to_the_surface_Å": {"In102": [2.09, 2.11, 2.12, 2.4, 2.42]}, "ligands'_bonds_to_metal_atoms_Å": ["Me₂amd: N126–In100 2.60, N126–In109 2.36, N130–In102 2.17"], "rise_from_its_starting_place_Å": 0.13, "bader_charges_e": {"In102": 1.92, "N126": -1.25, "N130": -1.3, "sum over the ligands": -0.44}, "gap_eV": {"r²SCAN+rVV10": 1.88, "HSE06-D3(BJ)": 2.72}, "dipole_e_Å": 0.89}, {"state": "the surface with 2 Me₂amd on its In atom and 2 F fewer", "formula": "In₄₈C₈H₁₈N₄O₆₆F₁₀", "other_starts_relaxed_by_dft_lie_higher_by_eV": [0.0, 0.03, 0.1], "bonded_neighbours_Å": {"In102": "O84 2.13, O86 2.14, O85 2.15, F121 2.27, N144 2.38, N129 2.52"}, "bonds_that_tie_it_to_the_surface_Å": {"In102": [2.13, 2.14, 2.15, 2.27]}, "ligands'_bonds_to_metal_atoms_Å": ["Me₂amd: N125–In109 2.14, N129–In100 2.57, N129–In102 2.52", "Me₂amd: N140–In99 2.26, N144–In102 2.38, N144–In110 2.42"], "rise_from_its_starting_place_Å": 0.3, "bader_charges_e": {"In102": 1.9, "N125": -1.32, "N129": -1.24, "N140": -1.31, "N144": -1.23, "sum over the ligands": -0.98}, "gap_eV": {"r²SCAN+rVV10": 1.74, "HSE06-D3(BJ)": 2.56}, "band_edges_from_the_vacuum_eV": {"r²SCAN+rVV10": {"highest_filled": -5.74, "lowest_empty": -3.99}, "HSE06-D3(BJ)": {"highest_filled": -6.28, "lowest_empty": -3.73}}, "dipole_e_Å": 1.22, "positions_Å": "O84 15.92 0.81 12.44; O85 14.32 -1.87 12.35; O86 12.68 0.92 12.37; In99 17.92 -0.12 13.13; In100 12.60 3.03 13.14; In102 14.26 -0.03 13.46; In109 16.30 2.77 13.24; In110 15.88 -3.10 13.53; F121 12.42 -1.08 14.30; N125 15.77 2.97 15.30; C126 16.63 3.92 16.01; C127 14.56 2.73 15.73; C128 14.06 3.50 16.93; N129 13.76 1.82 15.10; C130 12.68 1.34 16.00; H131 16.27 4.95 15.87; H132 16.67 3.71 17.08; H133 17.64 3.83 15.62; H134 14.50 3.12 17.85; H135 12.98 3.46 17.02; H136 14.36 4.54 16.80; H137 12.28 0.40 15.63; H138 13.07 1.14 17.00; H139 11.84 2.04 16.07; N140 17.32 -0.30 15.30; C141 18.31 0.38 16.13; C142 16.21 -0.68 15.85; C143 15.93 -0.32 17.29; N144 15.27 -1.39 15.13; C145 14.30 -2.08 16.03; H146 19.24 0.43 15.58; H147 18.49 -0.18 17.06; H148 18.00 1.40 16.38; H149 16.38 -1.05 17.97; H150 16.37 0.65 17.52; H151 14.87 -0.29 17.50; H152 14.84 -2.59 16.84; H153 13.77 -2.85 15.48; H154 13.57 -1.40 16.46"}, {"state": "H(Me₂amd)", "formula": "C₄H₁₀N₂", "other_starts_relaxed_by_dft_lie_higher_by_eV": [0.05], "bonded_neighbours_Å": {"H1": "N2 1.00"}, "bader_charges_e": {"H1": 0.39, "N6": -1.24}}, {"state": "HF", "formula": "HF", "bonded_neighbours_Å": {"H1": "F2 0.92"}, "bader_charges_e": {"H1": 0.72, "F2": -0.72}}, {"state": "the surface without its In atom and 3 F", "formula": "In₄₇O₆₆F₉", "other_starts_relaxed_by_dft_lie_higher_by_eV": [0.38, 0.4, 0.47], "bonded_neighbours_Å": {"O86": "In110 2.06, In61 2.08, In100 2.13", "O85": "In109 2.06, In59 2.08, In101 2.13", "O84": "In108 2.06, In60 2.08, In99 2.13", "F120": "In110 2.12, In101 2.21", "F121": "In109 2.12, In99 2.21", "In110": "O86 2.06, O92 2.15, O89 2.15, O117 2.16, F120 2.12", "In109": "O85 2.06, O91 2.15, O88 2.15, O119 2.16, F121 2.12", "In108": "O84 2.06, O90 2.15, O87 2.15, O118 2.16, F122 2.12"}, "gap_eV": {"r²SCAN+rVV10": 1.71, "HSE06-D3(BJ)": 2.71}, "dipole_e_Å": 0.43, "positions_Å": "O84 16.06 0.93 12.23; O85 14.26 -1.97 12.23; O86 12.65 1.04 12.23; In108 16.14 2.71 13.27; In109 15.75 -2.93 13.27; In110 11.07 0.22 13.27; F120 12.13 -1.15 14.48; F121 16.41 -1.32 14.48"}, {"state": "InF(Me₂amd)₂", "formula": "InC₈H₁₈N₄F", "bonded_neighbours_Å": {"In1": "F2 1.97, N3 2.19, N18 2.19, N7 2.23, N22 2.23, C5 2.64, C20 2.64"}, "bader_charges_e": {"In1": 1.87, "F2": -0.76, "N3": -1.31, "N7": -1.31, "N18": -1.31, "N22": -1.31}, "homo_lumo_gap_eV": {"r²SCAN+rVV10": 4.34, "HSE06-D3(BJ)": 4.86}, "positions_Å": "In1 7.96 10.55 9.42; F2 6.37 10.93 8.31; N3 7.73 10.97 11.56; C4 7.29 10.42 12.81; C5 8.22 12.20 11.45; C6 8.32 13.11 12.63; N7 8.59 12.53 10.23; C8 9.09 13.83 9.87; H9 8.10 10.37 13.56; H10 6.46 10.98 13.26; H11 6.94 9.40 12.64; H12 7.32 13.29 13.06; H13 8.76 14.07 12.38; H14 8.92 12.64 13.42; H15 9.27 13.86 8.79; H16 8.38 14.63 10.10; H17 10.05 14.07 10.36; N18 9.70 9.76 8.34; C19 10.88 10.13 7.61; C20 9.36 8.49 8.55; C21 10.17 7.36 8.01; N22 8.26 8.34 9.27; C23 7.67 7.06 9.55; H24 11.80 9.76 8.09; H25 10.88 9.78 6.58; H26 10.95 11.22 7.58; H27 10.19 7.40 6.92; H28 9.79 6.39 8.31; H29 11.21 7.45 8.35; H30 6.74 7.21 10.10; H31 7.42 6.49 8.65; H32 8.31 6.42 10.18"}, {"state": "InF₃", "formula": "InF₃", "bonded_neighbours_Å": {"In1": "F4 1.92, F3 1.92, F2 1.92"}, "bader_charges_e": {"In1": 2.05, "F4": -0.68}}]}, "run_times": ["r²SCAN+rVV10 relaxation in our DFT code, with the learned potential PET-MAD choosing the steps, 17 runs (122 to 154 atoms): 87 to 1,028 s each on 16 vCPUs (AMD EPYC, Intel Xeon).", "r²SCAN+rVV10 single point in our DFT code, with a search for lower electronic states, 17 runs (122 to 154 atoms): 194 to 1,128 s each on 16 vCPUs (AMD EPYC, Intel Xeon).", "search for low forms with the learned potential PET-MAD and D3(BJ), 7 runs (122 to 154 atoms): 1,610 to 3,901 s each on 16 vCPUs (AMD EPYC, Intel Xeon).", "search for low forms with the learned potential PET-MAD and D3(BJ) (126 atoms): 1,986 s on 32 vCPUs (AMD EPYC).", "rev-vdW-DF2 single point in our DFT code, with a search for lower electronic states, 5 runs (122 to 154 atoms): 163 to 582 s each on 16 vCPUs (AMD EPYC, Intel Xeon).", "RPBE single point in our DFT code, with a search for lower electronic states, 5 runs (122 to 154 atoms): 143 to 658 s each on 16 vCPUs (AMD EPYC, Intel Xeon).", "HSE06-D3(BJ) single point in our DFT code, with a search for lower electronic states, 2 runs (122 to 126 atoms): 30 to 31 s each on one H200.", "ωB97M-V single point in our DFT code, with a search for lower electronic states, 2 runs (122 to 126 atoms): 99 to 112 s each on one H200.", "HSE06-D3(BJ) single point in our DFT code, with a search for lower electronic states, 2 runs (140 to 154 atoms): 1,899 to 2,368 s each on 32 vCPUs (AMD EPYC 9755, Intel Xeon).", "ωB97M-V single point in our DFT code, with a search for lower electronic states, 2 runs (140 to 154 atoms): 7,458 to 9,364 s each on 32 vCPUs (AMD EPYC 9755).", "search for a molecule's low forms with the learned potential OrbMol-v2, 4 runs (2 to 32 atoms): 16 to 184 s each on 8 vCPUs (AMD EPYC).", "r²SCAN+rVV10 relaxation of a molecule in our DFT code, with the learned potential OrbMol-v2 choosing the steps, 5 runs (2 to 32 atoms): 12 to 129 s each on 16 vCPUs (AMD EPYC).", "r²SCAN+rVV10 single point of a molecule in our DFT code, with a search for lower electronic states, 4 runs (2 to 16 atoms): 32 to 47 s each on 8 vCPUs (AMD EPYC).", "rev-vdW-DF2 single point of a molecule in our DFT code, with a search for lower electronic states, 3 runs (2 to 16 atoms): 18 to 47 s each on 8 vCPUs (AMD EPYC).", "RPBE single point of a molecule in our DFT code, with a search for lower electronic states, 3 runs (2 to 16 atoms): 9 to 29 s each on 8 vCPUs (AMD EPYC).", "HSE06-D3(BJ) single point of a molecule in our DFT code, with a search for lower electronic states, 2 runs (16 to 32 atoms): 27 to 102 s each on 16 vCPUs (AMD EPYC).", "ωB97M-V single point of a molecule in our DFT code, with a search for lower electronic states (16 atoms): 129 s on 16 vCPUs (AMD EPYC).", "HSE06-D3(BJ) single point of a molecule in our DFT code, with a search for lower electronic states, 2 runs (2 to 4 atoms): 19 to 23 s each on 8 vCPUs (AMD EPYC).", "ωB97M-V single point of a molecule in our DFT code, with a search for lower electronic states, 2 runs (2 to 4 atoms): 58 to 66 s each on 8 vCPUs (AMD EPYC).", "HSE06-D3(BJ) single point in our DFT code, with a search for lower electronic states (122 atoms): 34 s on one H100.", "ωB97M-V single point in our DFT code, with a search for lower electronic states (122 atoms): 114 s on one H100.", "r²SCAN+rVV10 single point of a molecule in our DFT code, with a search for lower electronic states (32 atoms): 182 s on 16 vCPUs (Intel Xeon).", "rev-vdW-DF2 single point of a molecule in our DFT code, with a search for lower electronic states (32 atoms): 57 s on 16 vCPUs (Intel Xeon).", "RPBE single point of a molecule in our DFT code, with a search for lower electronic states (32 atoms): 46 s on 16 vCPUs (AMD EPYC 9755).", "a run of our DFT code that needed more memory (32 atoms): 327 s on 16 vCPUs (Intel Xeon).", "ωB97M-V single point of a molecule in our DFT code, with a search for lower electronic states (32 atoms): 331 s on 32 vCPUs (AMD EPYC 9755)."]}